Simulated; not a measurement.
{"formula": "MgZn4Se5", "space_group": "P3m1", "property": "surface energy and band edges", "of": {"face": "(1 0 -1 1)", "terminations": ["Se, with Mg at 0.27 Å, Se at 0.71 Å, Se at 0.82 Å and Mg at 0.98 Å beneath it as cut", "Zn, with Se at 0.26 Å, Zn at 0.68 Å and Zn at 0.82 Å beneath it as cut"]}, "method": {"name": "r²SCAN on a slab", "program": "dft"}, "notes": ["The cut isn't flat, but goes round some atoms.", "The cut breaks 6.7 Zn–Se (2.47 Å) and 1.5 Mg–Se (2.52 Å) bonds per nm², for the two new faces together.", "The slab's two sides differ, so its energy and stress are their means, and any pair of numbers is in the order of the terminations.", "The slab is bare and stoichiometric. A learned potential (PET-OMat) chose its cut.", "The remaining notes are on the crystal's structure and ground state.", "The gap in r²SCAN is typically 20 to 30% too narrow, by our tests."], "caution": "Some of these results are doubtful; see the notes after them.", "structure": {"cell": {"a": 4.038, "c": 33.209}, "sites": [["Mg", "1a", 0, 0, 0], ["Mg", "1a", 0, 0, 0.2048], ["Zn", "1a", 0, 0, 0.4056], ["Zn", "1a", 0, 0, 0.6024], ["Zn", "1a", 0, 0, 0.7992], ["Zn", "1b", "1/3", "2/3", 0.1023], ["Zn", "1b", "1/3", "2/3", 0.3073], ["Zn", "1b", "1/3", "2/3", 0.504], ["Zn", "1b", "1/3", "2/3", 0.7008], ["Zn", "1b", "1/3", "2/3", 0.8974], ["Se", "1a", 0, 0, 0.127], ["Se", "1a", 0, 0, 0.3315], ["Se", "1a", 0, 0, 0.5283], ["Se", "1a", 0, 0, 0.7251], ["Se", "1a", 0, 0, 0.9222], ["Se", "1b", "1/3", "2/3", 0.0285], ["Se", "1b", "1/3", "2/3", 0.2334], ["Se", "1b", "1/3", "2/3", 0.4299], ["Se", "1b", "1/3", "2/3", 0.6267], ["Se", "1b", "1/3", "2/3", 0.8234]], "relaxed_in": "r²SCAN", "starting_structure": "a calculated one from the Alexandria database", "slab": {"atoms": 200, "thickness_A": 17.4, "surface_cell": {"a": 8.08, "b": 33.45, "gamma": 86.5}}}, "values": {"mean_surface_energy_J_per_m2": null, "ionisation_energy_eV": null, "electron_affinity_eV": null}, "ground_state": {"method": "r²SCAN", "program": "dft", "energy_above_hull_meV_per_atom": 14, "magnetic_order": "none"}, "notes_on_the_results": {"notes": ["As cut, the slab has an electric field inside, from a polar cut or from charge that passes between its sides, and it wasn't relaxed. Another termination of this face needn't have one. Such a field tilts a slab's levels, and makes its energy depend on its thickness. So its figures are unreliable, and none is given as a value."], "on_the_method": {"known_error": "None applies, since it gives no value."}}, "run_times": {"this_property": ["The learned potential PET-OMat, first guess at the structure, which DFT may not use (20 atoms): 9 s on 4 vCPUs (AMD EPYC).", "The learned potential PET-OMat, screening and relaxations of candidate slabs, 4 runs (at most 128 atoms): from 51 s (1 face) to 6.1 min (15 faces) on 16 vCPUs (AMD EPYC), summing to 15 min.", "r²SCAN relaxation in a fixed cell, 4 runs (cell with vacuum): from 2.8 min (60 atoms, 4 k-points, 3 steps) to 4.2 h (180 atoms, 3 k-points, 5 steps) on 16 vCPUs, summing to 4.9 h.", "r²SCAN single point, 11 runs: from 35 s (40 atoms, 21 k-points) to 26 min (180 atoms, 3 k-points, cell with vacuum) on 16 vCPUs, summing to 1.9 h.", "r²SCAN single point, 2 runs (20 atoms): 52 s (36 k-points) and 69 s (35 k-points) on 4 vCPUs (AMD EPYC).", "r²SCAN single point, 6 runs (200 atoms, cell with vacuum): from 24 min (3 k-points) to 2.5 h (14 k-points) on 32 vCPUs, summing to 7.3 h.", "r²SCAN single point with band energies (180 atoms, 3 k-points, bands at 11 k-points, cell with vacuum): 33 min on 32 vCPUs (AMD EPYC).", "r²SCAN single point with band energies, 2 runs (20 atoms, bands at 1 k-point): 23 s (25 k-points) and 28 s (36 k-points) on 4 vCPUs (AMD EPYC).", "r²SCAN single point with band energies (100 atoms, 5 k-points, bands at 15 k-points, cell with vacuum): 30 min on 16 vCPUs (Intel Xeon).", "HSE06 single point, 2 runs: 3.9 min (20 atoms, 36 k-points) and 51 min (60 atoms, 3 k-points, cell with vacuum) on 16 vCPUs.", "HSE06 single point, out of memory (120 atoms, 2 k-points, cell with vacuum): 13 s on 16 vCPUs (AMD EPYC).", "Together these used 385 vCPU-hours.", "These runs were for 5 cuts of its faces together."]}}